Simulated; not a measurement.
{"material": "amorphous Al₀.₉La₀.₁O₁.₅ on GaN", "family": "amorphous insulators on GaN and silicon carbide", "design": {"channel": "GaN", "host": "Al", "guest": "La", "share": 0.1, "nitrogen": 0}, "what": "one cell of amorphous Al₀.₉La₀.₁O₁.₅", "formula": "Al43La5O72", "method": "Quenched from the melt with the learned potential PET-MAD, which also gave the vibrations, and relaxed with its cell in r²SCAN (our DFT code). The gap with vibrations is from one snapshot, so its difference from the gap at rest is noisy. A gap is at Γ. It passes over one filled level for every 20 anions, and up to as many empty ones that are spread over fewer than ten atoms. Our DFT code is version 0.2.0, and VASP is version 6.6.1, in our patched build r10. PET-MAD gives forces in two ways, as the gradient of its energy and by a quicker direct prediction, which needn't agree with it. This cell was quenched with the gradient, and the glasses in the method's own check against measurements with the direct forces. The optical permittivity is from r²SCAN in VASP.", "check_against_measurements": {"summary": "Barriers for holes were compared with 18 photoemission values from three groups, mostly of simple oxides on GaN. A change of insulator within one group's values was 0.63 eV off, against 1.03 eV for predicting no change, but among the metal oxides alone it was hardly better than predicting no change. Barriers for electrons failed the same check (1.6 eV off, no better than no change), and oxynitrides, the interface's own dipole and the other properties are unchecked.", "properties": {"barrier for holes": {"bar": "missed, with an error in a change of 0.63 eV, where 0.5 was allowed and predicting no change gives 1.03", "least_change_taken_as_resolved": "0.65 eV"}}, "failed": {"barrier for electrons": "an error in a change of 1.63 eV, against a bar of 0.50 and 1.60 for predicting no change"}}, "known_limit": "Against 12 measured cases on GaN and SiC, ten of this method's conduction edges were within about 0.8 eV, as often high as low. MgO's was about 3 eV too low, and that of an oxide of Al and Ti 1.5 eV too high. So a change in the barrier for electrons between insulators was no better than predicting none.", "caveats": ["By our own rule, a cell is partly crystallised if its cations' strongest Bragg peak is over half a perfect crystal's. Glassy ones have 0.15 to 0.4 of it, and some lie between.", "The hybrid's gaps of these glasses can miss those of real films by about 2 eV either way. Silica's is 9.9 eV against a measured 8.9 (Afanas'ev and Stesmans, 2000), and MgO's barriers on GaN are 2.3 eV for holes and 0.1 for electrons, against a measured 1.2 and 2.8 (Supardan and colleagues, 2019)."], "quench_ps": 14.4, "partly_crystallised": false, "density_g_cm3": 3.482, "optical_permittivity_zz": 2.898, "gap_ev": {"r2scan": 4.402, "hse06": 5.488, "dielectric_dependent_pbe0": 7.155, "dielectric_dependent_pbe0_with_vibrations": 7.053}, "cations": {"Al": {"anions_around": 4.465, "median_bond_angstrom": 1.804}, "La": {"anions_around": 7.8, "median_bond_angstrom": 2.581}}, "largest_force_left_ev_angstrom": 0.018, "structure_from_learned_potential": {"lattice_angstrom": [[11.311, 0.0, 0.0], [0.0, 11.311, 0.0], [0.0, 0.0, 11.311]], "sites_fractional": [["O", 0.2705, 0.1111, 0.8028], ["Al", 0.9762, 0.7591, 0.2941], ["O", 0.3385, 0.1889, 0.3862], ["O", 0.6162, 0.1082, 0.0081], ["Al", 0.6893, 0.0064, 0.1024], ["O", 0.9509, 0.3812, 0.826], ["Al", 0.6149, 0.0705, 0.8535], ["La", 0.3114, 0.4637, 0.6438], ["O", 0.269, 0.3301, 0.2134], ["Al", 0.9416, 0.2817, 0.4335], ["O", 0.5908, 0.3764, 0.3278], ["O", 0.4523, 0.9911, 0.4367], ["O", 0.6904, 0.997, 0.3856], ["La", 0.9626, 0.1769, 0.1588], ["O", 0.7112, 0.9578, 0.8226], ["O", 0.1765, 0.0999, 0.5653], ["O", 0.3043, 0.8661, 0.7299], ["O", 0.0285, 0.1589, 0.7547], ["Al", 0.3157, 0.0711, 0.4848], ["Al", 0.5126, 0.7081, 0.8494], ["O", 0.5471, 0.1597, 0.2515], ["O", 0.5934, 0.9429, 0.6159], ["O", 0.6046, 0.1888, 0.4703], ["O", 0.6839, 0.7199, 0.1741], ["O", 0.1824, 0.4926, 0.4493], ["Al", 0.7529, 0.4241, 0.3812], ["Al", 0.7007, 0.7095, 0.3463], ["O", 0.925, 0.6599, 0.1868], ["Al", 0.0018, 0.3026, 0.7003], ["Al", 0.5513, 0.9444, 0.3212], ["O", 0.5425, 0.791, 0.3466], ["Al", 0.063, 0.7166, 0.9416], ["O", 0.7113, 0.5413, 0.7342], ["Al", 0.6946, 0.1497, 0.329], ["Al", 0.0833, 0.9914, 0.4996], ["O", 0.0651, 0.7553, 0.7903], ["O", 0.2241, 0.7131, 0.9823], ["Al", 0.7228, 0.5495, 0.8898], ["O", 0.2774, 0.9487, 0.9869], ["Al", 0.0557, 0.5051, 0.3575], ["O", 0.3602, 0.1824, 0.0339], ["O", 0.6763, 0.4646, 0.5175], ["O", 0.4077, 0.1234, 0.6095], ["Al", 0.5455, 0.0693, 0.5505], ["O", 0.5887, 0.7418, 0.7176], ["Al", 0.8485, 0.3279, 0.9479], ["O", 0.4673, 0.0375, 0.8371], ["Al", 0.3843, 0.3335, 0.971], ["O", 0.4912, 0.5821, 0.5694], ["Al", 0.1743, 0.1674, 0.7011], ["Al", 0.5101, 0.1881, 0.0989], ["O", 0.3997, 0.6108, 0.8177], ["O", 0.6118, 0.6449, 0.9511], ["O", 0.4488, 0.7005, 0.125], ["O", 0.8311, 0.8979, 0.5996], ["Al", 0.8197, 0.7231, 0.0878], ["Al", 0.2161, 0.2181, 0.2976], ["O", 0.1889, 0.5115, 0.8158], ["O", 0.3162, 0.8504, 0.2021], ["O", 0.5952, 0.1833, 0.7449], ["O", 0.0816, 0.0948, 0.0023], ["O", 0.1995, 0.0848, 0.202], ["Al", 0.8258, 0.9325, 0.4473], ["Al", 0.1973, 0.6479, 0.457], ["O", 0.7301, 0.5569, 0.307], ["O", 0.6831, 0.7128, 0.5052], ["O", 0.153, 0.3202, 0.6719], ["Al", 0.8285, 0.8722, 0.8977], ["La", 0.7066, 0.3387, 0.6796], ["O", 0.0661, 0.2393, 0.3477], ["Al", 0.2855, 0.5824, 0.914], ["Al", 0.5775, 0.7884, 0.0749], ["Al", 0.9455, 0.5233, 0.1058], ["O", 0.8204, 0.772, 0.7758], ["O", 0.0705, 0.8767, 0.6069], ["O", 0.9027, 0.2876, 0.586], ["O", 0.0384, 0.5652, 0.9816], ["O", 0.8126, 0.5795, 0.0157], ["O", 0.1243, 0.3384, 0.0024], ["O", 0.4355, 0.3693, 0.4953], ["Al", 0.1769, 0.7897, 0.6893], ["Al", 0.5224, 0.4868, 0.4407], ["O", 0.5163, 0.337, 0.0564], ["Al", 0.4135, 0.7167, 0.2799], ["Al", 0.9456, 0.8503, 0.7069], ["O", 0.2317, 0.6745, 0.6053], ["O", 0.9232, 0.437, 0.4012], ["O", 0.8671, 0.1746, 0.9487], ["Al", 0.7028, 0.8596, 0.6918], ["O", 0.566, 0.9322, 0.1642], ["O", 0.8362, 0.8062, 0.3516], ["O", 0.0767, 0.4846, 0.202], ["O", 0.4696, 0.8239, 0.9495], ["O", 0.4722, 0.5717, 0.3171], ["O", 0.214, 0.9638, 0.413], ["O", 0.8926, 0.3721, 0.0904], ["O", 0.0563, 0.6648, 0.3886], ["Al", 0.6444, 0.6105, 0.6123], ["Al", 0.4261, 0.1717, 0.7601], ["Al", 0.1982, 0.9316, 0.2616], ["Al", 0.1926, 0.4163, 0.1187], ["O", 0.7195, 0.3904, 0.8962], ["O", 0.9487, 0.0285, 0.4351], ["O", 0.9338, 0.7893, 0.9937], ["O", 0.7767, 0.0927, 0.1945], ["O", 0.7367, 0.872, 0.0302], ["O", 0.8029, 0.2629, 0.3575], ["O", 0.3124, 0.7249, 0.3962], ["Al", 0.9829, 0.0926, 0.8842], ["Al", 0.2312, 0.0885, 0.0439], ["O", 0.0593, 0.8746, 0.2425], ["O", 0.3962, 0.317, 0.8159], ["Al", 0.4855, 0.2633, 0.3871], ["Al", 0.3363, 0.8106, 0.0501], ["Al", 0.0803, 0.4409, 0.8962], ["Al", 0.3327, 0.9678, 0.8415], ["La", 0.5824, 0.5128, 0.1548], ["La", 0.4468, 0.7893, 0.556], ["O", 0.944, 0.9562, 0.8295], ["O", 0.3145, 0.4708, 0.0225]]}, "structure_after_r2scan": {"lattice_angstrom": [[11.024, 0.106, -0.126], [0.106, 11.6, -0.374], [-0.126, -0.374, 11.228]], "sites_fractional": [["O", 0.273, 0.0996, 0.8069], ["Al", 0.9779, 0.7567, 0.2942], ["O", 0.3372, 0.198, 0.3921], ["O", 0.621, 0.1037, 0.0178], ["Al", 0.6885, 0.9973, 0.1042], ["O", 0.9459, 0.3711, 0.8381], ["Al", 0.6326, 0.0741, 0.8586], ["La", 0.3111, 0.4771, 0.6437], ["O", 0.2623, 0.3258, 0.2112], ["Al", 0.9364, 0.293, 0.4359], ["O", 0.5814, 0.3806, 0.3236], ["O", 0.4531, 0.9991, 0.4301], ["O", 0.6895, 0.9997, 0.3909], ["La", 0.9494, 0.1846, 0.1626], ["O", 0.7165, 0.9511, 0.8258], ["O", 0.1762, 0.1198, 0.5716], ["O", 0.3207, 0.8596, 0.7381], ["O", 0.0168, 0.1468, 0.7492], ["Al", 0.3165, 0.0835, 0.4861], ["Al", 0.5125, 0.7158, 0.8423], ["O", 0.5483, 0.1656, 0.2542], ["O", 0.5964, 0.9431, 0.6099], ["O", 0.6094, 0.1929, 0.4764], ["O", 0.6864, 0.7182, 0.1721], ["O", 0.1853, 0.4966, 0.4487], ["Al", 0.7473, 0.4296, 0.373], ["Al", 0.7021, 0.7074, 0.3433], ["O", 0.9291, 0.6568, 0.1815], ["Al", 0.9816, 0.288, 0.7079], ["Al", 0.5509, 0.9377, 0.3207], ["O", 0.5417, 0.79, 0.344], ["Al", 0.066, 0.6939, 0.928], ["O", 0.6974, 0.5412, 0.7321], ["Al", 0.6969, 0.1456, 0.3323], ["Al", 0.0869, 0.9999, 0.5137], ["O", 0.0699, 0.7488, 0.7826], ["O", 0.224, 0.7124, 0.9826], ["Al", 0.7157, 0.5457, 0.8864], ["O", 0.2702, 0.9485, 0.9888], ["Al", 0.052, 0.5061, 0.357], ["O", 0.3562, 0.1708, 0.0381], ["O", 0.6763, 0.4766, 0.5101], ["O", 0.4152, 0.1255, 0.611], ["Al", 0.5552, 0.0688, 0.547], ["O", 0.5874, 0.749, 0.7138], ["Al", 0.8353, 0.3269, 0.943], ["O", 0.48, 0.0383, 0.8404], ["Al", 0.3582, 0.3204, 0.974], ["O", 0.4849, 0.592, 0.5629], ["Al", 0.1728, 0.1707, 0.7197], ["Al", 0.5079, 0.1873, 0.101], ["O", 0.4116, 0.6038, 0.8227], ["O", 0.6193, 0.6616, 0.9466], ["O", 0.4452, 0.7022, 0.1173], ["O", 0.8377, 0.903, 0.6011], ["Al", 0.8201, 0.7146, 0.0813], ["Al", 0.2134, 0.222, 0.2977], ["O", 0.1992, 0.5222, 0.817], ["O", 0.3184, 0.8575, 0.2048], ["O", 0.6077, 0.1761, 0.7479], ["O", 0.0738, 0.1133, 0.0025], ["O", 0.1918, 0.0835, 0.2071], ["Al", 0.8292, 0.9342, 0.4502], ["Al", 0.1994, 0.6498, 0.4537], ["O", 0.7237, 0.5551, 0.2983], ["O", 0.6846, 0.7146, 0.5059], ["O", 0.1382, 0.3238, 0.7177], ["Al", 0.833, 0.86, 0.8966], ["La", 0.6665, 0.3428, 0.6648], ["O", 0.0622, 0.2458, 0.3503], ["Al", 0.3004, 0.5828, 0.926], ["Al", 0.5792, 0.7827, 0.0721], ["Al", 0.9488, 0.5194, 0.0963], ["O", 0.8259, 0.7702, 0.7605], ["O", 0.084, 0.8875, 0.6173], ["O", 0.8895, 0.293, 0.5847], ["O", 0.0494, 0.546, 0.9758], ["O", 0.8139, 0.569, 0.01], ["O", 0.1819, 0.3392, 0.9788], ["O", 0.449, 0.3753, 0.5055], ["Al", 0.1864, 0.7921, 0.6949], ["Al", 0.5158, 0.4933, 0.4331], ["O", 0.5041, 0.3285, 0.0569], ["Al", 0.4068, 0.7206, 0.2735], ["Al", 0.9527, 0.8502, 0.7062], ["O", 0.2398, 0.6784, 0.6028], ["O", 0.9195, 0.4409, 0.4013], ["O", 0.8463, 0.1744, 0.9364], ["Al", 0.7067, 0.8585, 0.6848], ["O", 0.5658, 0.9278, 0.1648], ["O", 0.8358, 0.805, 0.3546], ["O", 0.0774, 0.4823, 0.2002], ["O", 0.4638, 0.8287, 0.949], ["O", 0.4587, 0.5746, 0.3105], ["O", 0.2154, 0.9727, 0.42], ["O", 0.8947, 0.3694, 0.0863], ["O", 0.0518, 0.6622, 0.3905], ["Al", 0.6455, 0.6157, 0.6083], ["Al", 0.4312, 0.1631, 0.7659], ["Al", 0.1946, 0.9355, 0.2668], ["Al", 0.2032, 0.4247, 0.1196], ["O", 0.7033, 0.3927, 0.8906], ["O", 0.9498, 0.0289, 0.4438], ["O", 0.9336, 0.7663, 0.9825], ["O", 0.7814, 0.0803, 0.202], ["O", 0.7417, 0.865, 0.0312], ["O", 0.7988, 0.2672, 0.3498], ["O", 0.302, 0.7322, 0.388], ["Al", 0.9713, 0.0913, 0.8816], ["Al", 0.2247, 0.0866, 0.049], ["O", 0.0597, 0.8671, 0.2464], ["O", 0.3923, 0.3057, 0.8189], ["Al", 0.4884, 0.2662, 0.3878], ["Al", 0.3314, 0.8157, 0.0499], ["Al", 0.1016, 0.4225, 0.8728], ["Al", 0.3478, 0.9647, 0.8535], ["La", 0.5651, 0.5082, 0.1441], ["La", 0.4465, 0.7977, 0.5515], ["O", 0.9515, 0.9473, 0.8428], ["O", 0.33, 0.486, 0.0414]]}, "run_times": ["r²SCAN and HSE06 on the channel's crystal in our DFT code (4 atoms): 11 s on 16 vCPUs (Intel Xeon).", "melt and quench of the insulator on the channel with PET-MAD, 10 runs (302 atoms): 1,543 to 2,186 s each on 16 vCPUs (AMD EPYC).", "r²SCAN relaxation of the stack in our DFT code, 10 runs (392 atoms): 462 to 1,140 s each on 16 vCPUs (AMD EPYC, Intel Xeon).", "melt, quench and vibrations of the glass with PET-MAD, on its energy's gradient, 6 runs (120 atoms): 4,517 to 4,738 s each on 4 vCPUs (AMD EPYC).", "r²SCAN relaxation of the glass in our DFT code, 6 runs (120 atoms): 116 to 325 s each on 16 vCPUs (AMD EPYC, Intel Xeon).", "levels of the glass in our DFT code, once with HSE06 and twice with dielectric-dependent PBE0, 6 runs (120 atoms): 191 to 395 s each on 16 vCPUs (AMD EPYC, Intel Xeon)."]}